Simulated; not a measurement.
{"molecule": "Ir(CO)4", "what": "How tetracarbonyliridium ionises, takes up an electron and breaks into ions, in the gas", "formula": "C4IrO4", "ligands": {"CO": "carbonyl"}, "about": "Each species is calculated as one molecule in vacuum, in its lowest form found. Molecules are chosen to fill series, and some have never been made.", "series": ["The ions of M(CO)4, in the gas", "The ions of Ir(CO)ₙ, in the gas", "Ions by the loss of CO from M(CO)4, in the gas", "Ions by the loss of CO from Ir(CO)ₙ, in the gas"], "method": {"program": "PySCF 2.15.1, with density fitting. Our own code converges most of its orbitals, by direct minimisation, moves the atoms, and does some of its sums in a faster order.", "structures": "Relaxed in ωB97X-D3(BJ) and def2-TZVP (def2-SVP on C and H past 12 atoms), with core potentials beyond Kr, and with diffuse s and p functions for an anion. Differences of its forces gave the harmonic vibrations. Hirshfeld's charges and spins rest on spherical, spin-restricted Hartree–Fock atoms in their ground configurations, with fractional fillings.", "search": "A neutral's shapes, conformers and spins were searched with the learned potential OrbMol-v2, and then with DFT. Each ion was relaxed in its likely spins, first in def2-SVP, from the neutral's structure, from forms that the potential proposed and, with up to 8 atoms, from stretched and bent ones. It's the lowest form that any start reached, even if its bonds changed. Other isomers weren't searched for, and may lie lower.", "energies": "Differences of single points on those structures, with all electrons and scalar relativity (X2C), in x2c-TZVPPall with diffuse s, p and d functions (on H, x2c-TZVPall with a diffuse s). Each electronic state is the lowest found in ωB97X-D3(BJ), and the other methods start from it. Open shells are unrestricted, and so is a singlet where that was found to lower it. The main method is ωB97M-V, whose VV10 term is added after convergence, and B2GP-PLYP is a double hybrid. Each species has the spin that is lowest in ωB97M-V, unless all three other functionals put another lower. PBE0, and r²SCAN more so, tend to spread a hole or an extra electron too widely, which makes such ions too stable. An anion counts only if it holds its electron, in ωB97M-V and at its own structure, since the energy of one that doesn't depends on the basis.", "shared_terms": "Every method's value includes the same spin–orbit shift, from two-component X2C with Boettger's screening, in a split-valence basis, with 30% exact and 70% non-collinear Slater exchange, whose spin part is scaled where a transition metal's spin would otherwise change. In tests that scaling itself lowered a state by up to 0.14 eV (2% of an ionisation energy), and which states had it isn't recorded. The shift can also miss much of a degenerate level's lowering, which matters most in small radicals of heavy metals. Adiabatic values and thresholds are for 0 K, with the same unscaled zero-point energies. Vertical ones have none. An affinity is positive where the anion lies below the neutral.", "neutrals_whose_search_was_refined_in_PBE0-D3(BJ)_in_dft": ["Ir(CO)4", "Ir(CO)3", "CO"]}, "checks_against_measurements": ["On 24 measured vertical ionisation energies of transition metals' compounds (d⁰ and d¹⁰ halides and oxides, metallocenes and two carbonyls), ωB97M-V is off by a mean of 0.22 eV (2.3%), which passes the limit of 5% that was set beforehand, as do its trends. It had no case like this one, so this counts as unchecked.", "On 23 measured adiabatic ionisation energies of transition metals' compounds (small oxides, carbonyls, Cp compounds and three monofluorides), ωB97M-V is off by a mean of 0.22 eV (2.9%), which passes the limit of 5% that was set beforehand, as do its trends. It had no case like this one, so this counts as unchecked.", "On 36 measured adiabatic electron affinities of transition metals' compounds (mostly oxides and carbonyls, with only two halides), ωB97M-V is off by a mean of 0.20 eV (9.8%), which passes the limit of 12% that was set beforehand, as do its trends. It had no case like this one, so this counts as unchecked.", "On 14 measured vertical detachment energies (two thirds of them of metal halides' closed-shell anions), ωB97M-V is off by a mean of 0.13 eV (2.7%), but that is too few to judge. It gave no value for 1 more. Its mean signed error is -2.0%, and its largest is 0.22 eV. Its differences between related molecules are 17% off, and 5 of the 5 that are clearly not zero have the right sign. The other methods' mean errors are PBE0-D3(BJ) 11.1% on 14, r²SCAN-D4 15.0% on 14, B2GP-PLYP-D3(BJ) 5.4% on 14, CCSD(T) 1.2% on 14.", "On 16 measured thresholds of dissociative ionisation (of halomethanes, three hydrides and three carbonyls), ωB97M-V is off by a mean of 0.25 eV (2.1%), which passes the limit of 3% that was set beforehand, as do its trends. It had no case like this one, so this counts as unchecked.", "Vertical affinities and the other thresholds have no check of their own."], "check_of_the_search": "120 of these molecules, of up to 25 atoms, were drawn at random and calculated again from other starts, with twice the search. Of 63 main-group ones, 59 kept their ionisation energies and adiabatic affinity within 0.05 eV (about 0.5% of an ionisation energy), and in 1 a value changed by over 0.2 eV or only one search found the ion. Of 57 with a transition metal, 54 kept their ionisation energies and adiabatic affinity within 0.05 eV (about 0.5% of an ionisation energy), and in none a value changed by over 0.2 eV or only one search found the ion.", "check_in_a_second_code": "Psi4 1.11 repeated ωB97M-V's single points for 56 small molecules drawn at random, from its own first guess and with no search for the electronic state. Of 99 adiabatic ionisation energies and affinities, 88 agree within 0.02 eV (about 0.2% of an ionisation energy, or 1% of an affinity), and 9 differ by over 0.1 eV. In 8 of those Psi4's total energies are the higher, as they would be if it stopped in a higher state. The median difference is 0.3 meV. ", "doubts": ["Some of these results are doubtful; see the notes after them."], "ionisation": {"vertical_ionisation_energy": {"eV": {"ωB97M-V": 7.21, "PBE0-D3(BJ)": 7.41, "r²SCAN-D4": 7.51, "B2GP-PLYP-D3(BJ)": 7.25}, "agreement": "They agree on its sign, and span 0.30 eV (4% of ωB97M-V's).", "of_which_eV": {"spin–orbit": 0.01}}, "adiabatic_ionisation_energy": {"eV": {"ωB97M-V": 6.68, "PBE0-D3(BJ)": 6.99, "r²SCAN-D4": 7.2, "B2GP-PLYP-D3(BJ)": 6.83}, "agreement": "They agree on its sign, and span 0.52 eV (8% of ωB97M-V's).", "of_which_eV": {"zero-point": 0.03, "spin–orbit": 0.06}}, "the_ion's_relaxation_from_the_neutral's_structure_in_ωB97M-V_eV": -0.6, "the_orbital_that_is_emptied_in_ωB97M-V": {"percent_on": {"C 2p": 49, "O 2p": 23, "Ir 5d": 11, "C 2s": 7, "beyond the free atoms' filled and partly filled shells": 9}, "rms_radius_Å": 2.2, "without_that_electron_it_is_a": "singlet"}}, "attachment": {"vertical_electron_affinity": {"eV": {"ωB97M-V": 1.94, "PBE0-D3(BJ)": 2.02, "r²SCAN-D4": 2.07, "B2GP-PLYP-D3(BJ)": 2.1}, "agreement": "They agree on its sign, and span 0.16 eV (8% of ωB97M-V's).", "of_which_eV": {"spin–orbit": 0.01}}, "adiabatic_electron_affinity": {"eV": {"ωB97M-V": 2.8, "PBE0-D3(BJ)": 2.91, "r²SCAN-D4": 3.05, "B2GP-PLYP-D3(BJ)": 3.17}, "agreement": "They agree on its sign, and span 0.37 eV (13% of ωB97M-V's).", "of_which_eV": {"zero-point": 0.02, "spin–orbit": 0.04}}, "anion's_vertical_detachment_energy": {"eV": {"ωB97M-V": 3.63, "PBE0-D3(BJ)": 3.76, "r²SCAN-D4": 3.79, "B2GP-PLYP-D3(BJ)": 3.96}, "agreement": "They agree on its sign, and span 0.33 eV (9% of ωB97M-V's).", "of_which_eV": {"spin–orbit": -0.03}}, "the_ion's_relaxation_from_the_neutral's_structure_in_ωB97M-V_eV": -0.82, "the_extra_electron's_orbital_in_the_relaxed_anion_in_ωB97M-V": {"percent_on": {"Ir 5d": 40, "C 2p": 26, "O 2p": 16, "C 2s": 12, "beyond the free atoms' filled and partly filled shells": 6}, "rms_radius_Å": 1.9, "without_that_electron_it_is_a": "doublet"}}, "breaking": {"a_threshold_is": "The least energy that an electron has to bring, for two parts at rest in their lowest forms. An ion can appear later than that, since no barrier or rate of breaking is calculated, and attachment happens only at the molecule's resonances, which aren't calculated either. A negative threshold means that the step gives out energy. To break a bond into neutrals or an ion pair, an electron usually has to excite the molecule first, which can take several eV more than the energy given. Only the breaks that are listed were calculated, and another, such as one within a ligand or the loss of H2 or HX, may need less.", "breaks": [{"parts": [{"species": "Ir(CO)3", "name": "tricarbonyliridium", "spins": {"Ir(CO)3": "doublet", "Ir(CO)3⁺": "singlet", "Ir(CO)3⁻": "singlet"}, "in_ωB97M-V_eV": {"adiabatic ionisation energy": 7.53, "adiabatic electron affinity": 2.43}}, {"species": "CO", "name": "carbon monoxide", "spins": {"CO": "singlet", "CO⁺": "doublet"}, "in_ωB97M-V_eV": {"adiabatic ionisation energy": 14.21}, "notes": ["No form of CO⁻ was found that holds its electron and lies less than 1 eV above CO, in ωB97X-D3(BJ) and without zero-point energy."]}], "thresholds": [{"bond dissociation energy at 0 K": "Ir(CO)4 → Ir(CO)3 + CO", "eV": {"ωB97M-V": 1.32, "PBE0-D3(BJ)": 1.57, "r²SCAN-D4": 1.64, "B2GP-PLYP-D3(BJ)": 1.43}, "agreement": "They agree on its sign, and span 0.32 eV (24% of ωB97M-V's).", "of_which_eV": {"zero-point": -0.1, "spin–orbit": 0.03}}, {"dissociative ionisation": "e⁻ + Ir(CO)4 → Ir(CO)3⁺ + CO + 2 e⁻", "eV": {"ωB97M-V": 8.86, "PBE0-D3(BJ)": 9.34, "r²SCAN-D4": 9.59, "B2GP-PLYP-D3(BJ)": 9.18}, "agreement": "They agree on its sign, and span 0.73 eV (8% of ωB97M-V's).", "of_which_eV": {"zero-point": -0.06, "spin–orbit": 0.04}, "dissociation_energy_of_Ir(CO)4⁺_into_these_in_ωB97M-V_eV": 2.17}, {"dissociative ionisation": "e⁻ + Ir(CO)4 → Ir(CO)3 + CO⁺ + 2 e⁻", "eV": {"ωB97M-V": 15.53, "PBE0-D3(BJ)": 15.55, "r²SCAN-D4": 15.47, "B2GP-PLYP-D3(BJ)": 15.45}, "agreement": "They agree on its sign, and span 0.10 eV (1% of ωB97M-V's).", "of_which_eV": {"zero-point": -0.09, "spin–orbit": 0.03}, "dissociation_energy_of_Ir(CO)4⁺_into_these_in_ωB97M-V_eV": 8.85}, {"dissociative attachment": "e⁻ + Ir(CO)4 → Ir(CO)3⁻ + CO", "eV": {"ωB97M-V": -1.11, "PBE0-D3(BJ)": -1.01, "r²SCAN-D4": -1.08, "B2GP-PLYP-D3(BJ)": -1.35}, "agreement": "They agree on its sign, and span 0.34 eV (31% of ωB97M-V's).", "of_which_eV": {"zero-point": -0.12, "spin–orbit": 0.03}, "dissociation_energy_of_Ir(CO)4⁻_into_these_in_ωB97M-V_eV": 1.69}, {"ion pair": "e⁻ + Ir(CO)4 → Ir(CO)3⁻ + CO⁺ + e⁻", "eV": {"ωB97M-V": 13.1, "PBE0-D3(BJ)": 12.96, "r²SCAN-D4": 12.76, "B2GP-PLYP-D3(BJ)": 12.67}, "agreement": "They agree on its sign, and span 0.43 eV (3% of ωB97M-V's).", "of_which_eV": {"zero-point": -0.12, "spin–orbit": 0.03}}]}], "notes": ["In ωB97M-V the lowest dissociative ionisation here is e⁻ + Ir(CO)4 → Ir(CO)3⁺ + CO + 2 e⁻, at 8.86 eV. It's the lowest in the other methods too."]}, "structures": [{"species": "Ir(CO)4", "spin": "doublet", "⟨S²⟩_in_ωB97M-V": 0.76, "in_ωB97X-D3(BJ)": {"parts": [{"part": "Ir", "count": 1, "Hirshfeld_charge_e": -0.01, "Hirshfeld_spin": 0.28}, {"part": "CO", "count": 4, "distances_Å": {"Ir–C": 1.932}, "Hirshfeld_charge_e": 0.0, "Hirshfeld_spin": 0.18}], "angles_degrees": {"C–Ir–C": [93, 94, 152]}, "zero_point_energy_eV": 0.893, "atoms_Å": "Ir 0.000 0.000 0.000; C 0.189 1.872 -0.441; O 0.306 2.977 -0.690; C -1.501 0.309 1.177; O -2.393 0.493 1.860; C 1.870 -0.380 -0.305; O 2.969 -0.604 -0.498; C -0.554 -1.800 -0.431; O -0.875 -2.865 -0.674"}}, {"species": "Ir(CO)4⁺", "spin": "singlet", "spins_relaxed": ["singlet", "triplet"], "starts_relaxed": {"by the learned potential": 22, "by DFT": 3}, "in_ωB97X-D3(BJ)": {"parts": [{"part": "Ir", "count": 1, "Hirshfeld_charge_e": 0.12}, {"part": "CO", "count": 4, "distances_Å": {"Ir–C": 1.972}, "Hirshfeld_charge_e": 0.22}], "angles_degrees": {"C–Ir–C": [90, 180]}, "zero_point_energy_eV": 0.924, "atoms_Å": "Ir 0.000 0.000 0.000; C -1.289 1.493 0.004; O -2.020 2.342 0.007; C -0.960 -0.828 -1.511; O -1.504 -1.299 -2.369; C 0.960 0.828 1.511; O 1.505 1.300 2.369; C 1.289 -1.493 -0.004; O 2.020 -2.342 -0.007"}}, {"species": "Ir(CO)4⁻", "spin": "singlet", "spins_relaxed": ["singlet", "triplet"], "starts_relaxed": {"by the learned potential": 22, "by DFT": 4}, "in_ωB97X-D3(BJ)": {"parts": [{"part": "Ir", "count": 1, "Hirshfeld_charge_e": -0.15}, {"part": "CO", "count": 4, "distances_Å": {"Ir–C": 1.908}, "Hirshfeld_charge_e": -0.21}], "angles_degrees": {"C–Ir–C": [109, 110]}, "zero_point_energy_eV": 0.87, "atoms_Å": "Ir 0.000 0.000 0.000; C -0.106 1.622 -0.999; O -0.168 2.605 -1.605; C -0.978 0.188 1.628; O -1.568 0.301 2.616; C 1.826 -0.382 0.398; O 2.933 -0.615 0.639; C -0.738 -1.429 -1.028; O -1.184 -2.295 -1.651"}}], "notes_on_the_results": {"doubts": ["ωB97M-V lies 0.32 eV outside the other functionals' range for e⁻ + Ir(CO)4 → Ir(CO)3⁺ + CO + 2 e⁻, so the main value is unsure. In smaller compounds of transition metals where it did so, CCSD(T) usually lay towards the others."]}, "run_times": ["ωB97X-D3(BJ) relaxations of a neutral species, with its vibrations, and its single points in four functionals and with spin–orbit coupling, and its ions at that structure, its Hartree–Fock orbitals and its dipole in small fields, in PySCF, 2 runs (7 to 9 atoms): 1,010 to 1,609 s each on 8 vCPUs (AMD EPYC).", "search over the ions' shapes, conformers and spins, with the learned potential OrbMol-v2, 2 runs (7 to 9 atoms): 35 to 40 s each on 4 vCPUs (AMD EPYC).", "ωB97X-D3(BJ) relaxations of a cation, with its vibrations, and its single points in four functionals and with spin–orbit coupling, in PySCF, 2 runs (7 to 9 atoms): 483 to 734 s each on 8 vCPUs (AMD EPYC, Intel Xeon).", "ωB97X-D3(BJ) relaxations of an anion, with its vibrations, and its single points in four functionals and with spin–orbit coupling, in PySCF, 2 runs (7 to 9 atoms): 728 to 1,761 s each on 8 vCPUs (AMD EPYC, Intel Xeon).", "ωB97X-D3(BJ) relaxations of a neutral species, with its vibrations, and its single points in four functionals and with spin–orbit coupling, and its ions at that structure, its Hartree–Fock orbitals and its dipole in small fields, in PySCF (2 atoms): 21 s on 4 vCPUs (AMD EPYC).", "ωB97X-D3(BJ) relaxations of a cation, with its vibrations, and its single points in four functionals and with spin–orbit coupling, in PySCF (2 atoms): 26 s on 4 vCPUs (AMD EPYC).", "ωB97X-D3(BJ) relaxations of an anion, in PySCF (2 atoms): 14 s on 4 vCPUs (AMD EPYC)."]}